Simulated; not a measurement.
{"formula": "CsSbO(OH)4", "space_group": "P-1", "property": "lattice thermal conductivity", "of": {"temperature_K": 600}, "method": {"name": "the phonons' Boltzmann equation with three-phonon, four-phonon and isotope scattering, and wave-like tunnelling between branches, on forces from r²SCAN", "program": "The DFT code, phono3py 4.13 and FourPhonon 1.3, with our own scripts for the force constants", "known_error": "In our tests near 300 K, some in PBEsol, crystals that were too anharmonic for this method or had imaginary modes came out at 0.3 to 4 times the measured value."}, "notes": ["The crystal is taken as perfectly ordered, and any mixing of its elements on one kind of site, as in a solid solution, would usually lower the conductivity, and greatly if their masses differ widely.", "Wavevectors q are in the reciprocal axes of the conventional cell.", "The values leave out spin–orbit coupling.", "The remaining notes are on the crystal's structure and ground state.", "The gap in r²SCAN is typically 20 to 30% too narrow, by our tests."], "caution": "Some of these results are doubtful; see the notes after them.", "values": {"conductivity_W_per_m_K": null}, "structure": {"cell": {"a": 6.514, "b": 6.559, "c": 7.506, "alpha": 90.54, "beta": 109.49, "gamma": 112.58}, "sites": [["Cs", "2i", 0.1684, 0.0159, 0.2868], ["Sb", "2i", 0.4603, 0.6332, 0.1423], ["O", "2i", 0.2212, 0.5579, 0.2667], ["O", "2i", 0.2477, 0.7308, 0.9358], ["O", "2i", 0.3158, 0.3251, 0.9959], ["O", "2i", 0.3321, 0.4541, 0.6331], ["O", "2i", 0.3679, 0.0573, 0.7222], ["H", "2i", 0.0833, 0.6171, 0.8752], ["H", "2i", 0.2792, 0.5216, 0.3956], ["H", "2i", 0.2733, 0.5435, 0.6886], ["H", "2i", 0.3399, 0.9484, 0.8103]], "relaxed_in": "r²SCAN", "starting_structure": "a calculated one from the Materials Project"}, "ground_state": {"method": "r²SCAN", "program": "dft", "energy_above_hull_meV_per_atom": 0, "magnetic_order": "none"}, "notes_on_the_results": {"notes": ["The conductivity isn't settled, since the calculation gives its phonons a mean width of 50.3% of their frequencies, counting none as over 100%, which is too wide for the method, whose limit is 8%. That width may be the method's error, since the crystal has stiff bonds, with phonons up to 3697 cm⁻¹, and where such bonds swing, as in a molecular ion, this method can overstate four-phonon scattering. Without four-phonon scattering, whose calculated rates are unsure once they are so high, the mean width would be 5.2%. The fitted force constants give no imaginary phonon.", "The solution itself came to 1.47 W/(m K), as a mean over directions. That and the figures below may be far off, and count as no values. In our tests, crystals that were too anharmonic mostly came out at 0.4 to 0.9 times their measured conductivities, but CuI at 4 times. The force constants were fitted to the forces in 142 randomly displaced supercells, with Born charges found by perturbation theory with r²SCAN.", "By direction, the solution came to 1.33 W/(m K) along a, 1.47 along b and 1.59 along c, and its principal values are 1.32, 1.37 and 1.70. The lowest lies 13° from a.", "The heat capacity is 2.55 MJ/(m³ K). In displacements as large as classical thermal motion's, the cubic forces are 26% of the harmonic ones. The strongest bonds set that figure, which says little of a loosely held atom. Over all the modes, most of which carry little heat, the phonons' widths are on average 50.3% of their frequencies, and would be 5.2% without four-phonon scattering. Four-phonon collisions make 65% of the scattering of those that carry the heat.", "Half of the heat is carried by phonons below 27 cm⁻¹, and nine tenths below 198, in a spectrum that reaches 3697 and whose widest gap runs from 1165 to 3319. Half is carried by free paths of over 3.6 nm, in modes that hold 0.36% of the heat capacity. Half is carried by phonons that are faster than 1.7 km/s, and half by those that live longer than 1.6 ps. These medians follow whichever modes still carry the heat, so more scattering can raise them.", "By frequency, in steps of 50 cm⁻¹ from zero, the shares of the heat are 78, 9, 1, 2, 1, 2, 1 and 1%, with 5% above 400. By branch, counted from the lowest at each wavevector, the first 6 carry 24, 28, 27, 1, 1 and 2%, and the other 60 together 17%.", "These are the 8 modes with the largest shares of the heat on this mesh of 343 wavevectors, each with its number of equivalent wavevectors, its frequency, speed and lifetime, and their joint share: branch 3 at q = (0, 1/7, 0), ×2, 26 cm⁻¹, 3.2 km/s, 6.8 ps, 8.2%; branch 3 at q = (1/7, 0, 0), ×2, 27 cm⁻¹, 3.0 km/s, 5.3 ps, 5.4%; branch 1 at q = (1/7, −1/7, 0), ×2, 14 cm⁻¹, 1.9 km/s, 6.8 ps, 2.8%; branch 2 at q = (0, 0, 1/7), ×2, 12 cm⁻¹, 1.6 km/s, 9.8 ps, 2.5%; branch 3 at q = (0, 0, 1/7), ×2, 27 cm⁻¹, 3.9 km/s, 1.7 ps, 2.4%; branch 1 at q = (0, 0, 1/7), ×2, 10 cm⁻¹, 1.5 km/s, 10 ps, 2.3%; branch 1 at q = (0, 1/7, 0), ×2, 10 cm⁻¹, 1.5 km/s, 7.5 ps, 2.0%; branch 2 at q = (0, 1/7, 1/7), ×2, 22 cm⁻¹, 2.0 km/s, 5.4 ps, 1.9%. The modes nearest Γ also stand for the longer waves that the mesh misses, so their shares, and those of the lowest frequencies, depend on the mesh. The four-phonon rates are sampled at random, so the lifetime and share of a mode that is scattered mostly that way can be far off.", "It would be 31% higher without four-phonon scattering, the same with one isotope of each element, and the same by relaxation times. Tunnelling between modes gives 90% of it, or 1.3 W/(m K), which is left out of the shares of the heat above. In grains of 100 nm, whose walls scatter every phonon, it is 1.46 W/(m K), or 99% as much. That includes 1.3 W/(m K) of tunnelling, which was calculated again with the walls' scattering added to the modes' widths. Of the heat in those grains, tunnelling aside, half is carried below 28 cm⁻¹ and nine tenths below 221, and the lowest three branches carry 77%. With tunnelling, the conductivity within such a grain is 1.32 W/(m K) along a, 1.46 along b and 1.58 along c. Tunnelling isn't calculated again for the mean values without four-phonon scattering and with one isotope of each element, but is held at 1.3 W/(m K).", "By the fitted force constants, the lowest optical mode at Γ is 53 cm⁻¹, with 92% of its kinetic energy on Cs; and the lowest mode of the waves that double the cell, at q = (0, 0, 1/2), is 24 cm⁻¹, moving the atoms mostly along b, with 38% of its kinetic energy on Cs, 37% on Sb and 24% on O. Under 40 cm⁻¹ the fit can be off by tens of cm⁻¹, and can hide a weak instability. A mode can be low because its atoms are heavy, so these shares needn't show which atom is held most loosely.", "At 600 K its phonons are strongly damped. Heat then also shifts their frequencies, which is left out, and can change the value by a third or more. The widths and the four-phonon share may be too high, and the conductivity too low, since the crystal has stiff bonds, with phonons up to 3697 cm⁻¹, and where such bonds swing, as in a molecular ion, this method can overstate four-phonon scattering. Hydrogen's zero-point motion is large, and its effect on the force constants is left out. In our test, r²SCAN gave LiH 1.5 times its measured conductivity, and NaH 3 times a pressed pellet's.", "A separate calculation of its harmonic spectrum, by frozen waves, found no imaginary mode at its own wavevectors."]}, "run_times": {"this_property": ["Drawing of randomly displaced supercells: 5 s on 4 vCPUs (AMD EPYC).", "r²SCAN single point, 116 runs: from 5 s (110 atoms, 2 k-points) to 19 s (110 atoms, 2×2×2 k-mesh) on 16 vCPUs (AMD EPYC), summing to 18 min.", "r²SCAN single point, 30 runs (66 atoms, 4 k-points): 10 to 16 s each on 4 vCPUs (AMD EPYC), summing to 6.4 min.", "r²SCAN DFPT permittivity and Born charges with their ground state (22 atoms, 48 k-points, further k-points of its own for the field's response): 18 s on 16 vCPUs (AMD EPYC).", "phono3py and FourPhonon, phonon Boltzmann transport with three-phonon scattering and randomly sampled four-phonon processes, after a fit of force constants to given forces (22 atoms, 343 three-phonon q-points): 14 min on 16 vCPUs (AMD EPYC).", "Together these used 9.1 vCPU-hours."]}}